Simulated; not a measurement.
{"formula": "LaAgSe2", "space_group": "R-3m", "property": "Bader charges", "method": {"name": "r²SCAN+rVV10, with Bader's analysis of the density", "program": "our DFT code", "known_error": "In our tests on over 100 crystals, our DFT code's and VASP's mean charges of an element differed by 0.01 e in the median, and by about 0.3 e at most, in perchlorates, where our DFT code's match a calculation with all the electrons."}, "notes": ["A Bader charge is not an oxidation state: in a salt it's usually smaller, and in an alloy it also counts how the atoms share the space.", "Our own script averages the atoms' charges, and gives any maximum of the density on a bond between two like atoms of a non-metal or metalloid to those atoms.", "The remaining notes are on the crystal's structure and ground state.", "r²SCAN+rVV10 puts Cu's and Ag's filled d levels too high, so such a compound's gap is typically 0.6 to 1.1 eV too narrow, and can close."], "structure": {"cell": {"a": 4.384, "c": 18.464}, "sites": [["Ag", "3a", 0, 0, 0], ["La", "3b", 0, 0, 0.5], ["Se", "6c", 0, 0, 0.2537]], "relaxed_in": "r²SCAN+rVV10", "starting_structure": "a calculated one from the Alexandria database"}, "values": {"mean_charges_e": {"Ag": 0.37, "La": 1.83, "Se": -1.1}, "mean_basin_volumes_Å3": {"Ag": 20.5, "La": 21.6, "Se": 30.1}}, "ground_state": {"method": "r²SCAN+rVV10", "program": "our DFT code", "energy_above_hull_meV_per_atom": 85, "magnetic_order": "none"}, "notes_on_the_results": {"notes": ["The remaining notes are on the crystal's structure and ground state.", "Another structure of this formula, one built by analogy with a form of LaCuSe₂, in space group P2_1/c, lies 85 meV per atom below the crystal."]}, "run_times": {"this_property": ["Our DFT code, r²SCAN+rVV10 single point with Bader charges (4 atoms, 392 k-points): 14 s on 4 vCPUs (Intel Xeon)."]}}